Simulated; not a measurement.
{"formula": "BaCuRuO5", "space_group": "C2/c", "property": "electric field gradients and quadrupole couplings", "method": {"name": "r²SCAN+U (U = 3 eV on Cu)", "program": "dft", "known_error": "In our tests on 74 crystals, none a known magnet or with a U, 83 quadrupole couplings lay typically 10% from the measured ones, but small ones can be far off, and in four salts with nearly degenerate d orbitals Fe's Mössbauer splittings were mostly 1.6 to 3 times too large."}, "notes": ["The gradients are for atoms at rest. Vzz is the tensor's principal value of largest size. A coupling is the size of eQVzz/h, for the isotope's tabulated quadrupole moment Q (Stone, IAEA, INDC(NDS)-0833, 2021). A site's number counts its element's sites in the structure's order.", "The gradients are those of the magnetic state, whose order, uneven filling of the orbitals or slight distortion can give a site a gradient or an asymmetry that the structure's symmetry forbids. Where it makes a site's atoms differ, the largest is given. An NQR line leaves out the hyperfine field of that order, which would split it.", "The remaining notes are on the crystal's structure and ground state.", "r²SCAN+U can choose the wrong magnetic order, or give one to a crystal that really has none."], "caution": "Some of these results are doubtful; see the notes after them.", "structure": {"cell": {"a": 6.476, "b": 9.521, "c": 7.297, "beta": 107.35}, "sites": [["Ba", "4e", 0, 0.3382, 0.25], ["Cu", "4e", 0, 0.6882, 0.25], ["Ru", "4a", 0, 0, 0], ["O", "4e", 0, 0.0586, 0.25], ["O", "8f", 0.0811, 0.1857, 0.5868], ["O", "8f", 0.2035, 0.4426, 0.9382]], "relaxed_in": "r²SCAN+U (U = 3 eV on Cu)", "starting_structure": "a calculated one from the Alexandria database"}, "values": {"sites": {"Ba": {"Vzz_1e21_V_per_m2": 13.2, "asymmetry": 0.18, "isotope": "137Ba", "quadrupole_coupling_size_MHz": 75.5, "highest_NQR_line_MHz": 37.9}, "Cu": {"Vzz_1e21_V_per_m2": -15.1, "asymmetry": 0.08, "Vzz_axis": "at 79° to its shortest bond (to O)", "isotope": "63Cu", "quadrupole_coupling_size_MHz": 80.4, "highest_NQR_line_MHz": 40.2}, "Ru": {"Vzz_1e21_V_per_m2": 7.92, "asymmetry": 0.39, "isotope": "101Ru", "quadrupole_coupling_size_MHz": 88.1, "highest_NQR_line_MHz": 25.7}, "O1": {"Vzz_1e21_V_per_m2": 8.12, "asymmetry": 0.15, "isotope": "17O", "quadrupole_coupling_size_MHz": 5.02, "highest_NQR_line_MHz": 1.5}, "O2": {"Vzz_1e21_V_per_m2": 6.41, "asymmetry": 0.44, "isotope": "17O", "quadrupole_coupling_size_MHz": 3.97, "highest_NQR_line_MHz": 1.15}, "O3": {"Vzz_1e21_V_per_m2": 6.68, "asymmetry": 0.04, "isotope": "17O", "quadrupole_coupling_size_MHz": 4.13, "highest_NQR_line_MHz": 1.24}}}, "ground_state": {"method": "r²SCAN+U", "program": "dft", "energy_above_hull_meV_per_atom": 120, "magnetic_order": "antiferromagnetic", "kind_of_order_is_decided_in_this_method": false}, "notes_on_the_results": {"notes": ["By Löwdin's projections, Cu's d orbitals hold 9.32 electrons, and dxy + dx²−y² − (dxz + dyz)/2 − dz² is −0.49, with z along the axis of Vzz. These counts move charge from anions to cations, so they compare only between sites with like neighbours, and to about 0.03 electron. A positive imbalance makes Vzz more positive, but uneven p orbitals, which aren't counted, often outweigh it.", "At Ba, Ru, O1, O2 and O3, a coarser mesh of k-points may change the gradient by up to a quarter, or by 0.04 × 10²¹ V/m² where it is small.", "The remaining notes are on the crystal's structure and ground state.", "The magnetic order is undecided, since the lowest states are too close to rank with confidence.", "The electrons with a U may settle in several states, and this is the lowest that a search found in this cell.", "The crystal comes out as a metal with its U, which suits insulators: a U favours moments, and an order of charges or orbitals that would open a gap can be missed.", "The ground state leaves out spin–orbit coupling, which is strong on Ru, and can change or remove the moments, and with them the order and any gap."]}, "run_times": {"this_property": ["r²SCAN+U single point with electric field gradients, 2 runs (32 atoms, spin-polarised): 51 s (120 k-points) and 92 s (224 k-points) on 16 vCPUs (AMD EPYC).", "r²SCAN+U single point (32 atoms, 216 k-points, spin-polarised): 1.7 min on 16 vCPUs (AMD EPYC).", "Together these used 65 vCPU-minutes."]}}